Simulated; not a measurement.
{"formula": "Y6RhCu5", "space_group": "Cmmm", "property": "electric field gradients and quadrupole couplings", "method": {"name": "r²SCAN", "program": "dft", "known_error": "In our tests on 74 crystals, 83 quadrupole couplings of various elements lay typically 10% from the measured ones, and within 25% four times in five, though small ones can be far off."}, "caution": "Some of these results are doubtful; see the notes after them.", "structure": {"cell": {"a": 4.883, "b": 14.669, "c": 6.914}, "sites": [["Y", "4k", 0, 0, 0.2464], ["Y", "8n", 0, 0.3348, 0.2488], ["Rh", "2b", 0.5, 0, 0], ["Cu", "2c", 0.5, 0, 0.5], ["Cu", "4i", 0, 0.1688, 0], ["Cu", "4j", 0, 0.1643, 0.5]], "relaxed_in": "r²SCAN", "starting_structure": "a calculated one from the Alexandria database"}, "values": {"sites": null}, "ground_state": {"method": "r²SCAN", "program": "dft", "energy_above_hull_meV_per_atom": 23, "magnetic_order": "none"}, "notes_on_the_results": {"notes": ["The gradients are for atoms at rest. Vzz is the tensor's principal value of largest size, in 10²¹ V/m², and η its asymmetry. C_Q is the size of eQVzz/h, for ⁶³Cu, which has spin 3/2 and Q = −220 mb (Stone, IAEA, INDC(NDS)-0833, 2021). A site's number counts its element's sites in the structure's order. None is given as a value, since a gradient at Cu didn't settle.", "At Cu1, Vzz = +0.74 along c and η = 0.58, so ⁶³Cu has C_Q = 3.94 MHz and its NQR line at 2.08 MHz. A coarser mesh of k-points changes it by 6%.", "The gradient at Cu2 didn't settle, since its Vzz of about +0.05 changes by 0.08 on a coarser mesh of k-points.", "The gradient at Cu3 didn't settle, since its Vzz of about +0.20 changes by 0.09 on a coarser mesh of k-points.", "By Löwdin's projections, Cu1's d orbitals hold 9.71 electrons, and dxy + dx²−y² − (dxz + dyz)/2 − dz² is 0.00, with z along the axis of Vzz. These counts move charge from anions to cations, so they compare only between sites with like neighbours, and to about 0.03 electron. A positive imbalance makes Vzz more positive, but uneven p orbitals, which aren't counted, often outweigh it.", "Vzz at other sites: Y1 +1.69, Y2 −1.11, Rh −0.78.", "At another element's site that isn't called unsure, a coarser mesh of k-points may change the gradient by up to a quarter, or by 0.04 × 10²¹ V/m² where it is small."]}, "run_times": {"this_property": ["r²SCAN single point with electric field gradients, 2 runs (12 atoms): 16 s (360 k-points) and 26 s (756 k-points) on 16 vCPUs (AMD EPYC).", "r²SCAN single point (12 atoms, 360 k-points): 23 s on 16 vCPUs (AMD EPYC).", "Together these used 17 vCPU-minutes."]}}